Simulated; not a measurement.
{"film": "amorphous In₂O₃", "defect": "an oxygen vacancy", "method": "Plane-wave PAW DFT in VASP 6.6.1, with the potentials In_d, Ga_d_GW, Zn, O and H, at 450 eV, in a periodic amorphous cell of about 72 metal atoms, made self-consistent at the one k-point (¼, ¼, ¼). Each run begins with a rough one in PBEsol, which in a charged cell gives a BRMIX warning, as it starts from neutral atoms. Every run is a single point at a structure that r²SCAN relaxed in our DFT code, in a cell that a learned potential had quenched. A defect's structure is a minimum from a search about one site. It needn't be the lowest there, nor its charge the stable one. The cell has one defect for about 100 O, and a uniform background cancels any charge. Its O are matched to the perfect film's by the least movement, which also names any vacant site, and a distance from the defect is from the nearest of that site and its H. r²SCAN and LAK are meta-GGAs, and HSE06 is a screened hybrid. A quadrupole coupling, as NMR sees it, is C_Q = eQV_zz/h, where V_zz is the largest principal value in size of the electric field gradient at the nucleus, with the atoms at rest and no spin. η is that tensor's asymmetry, from 0 to 1, and near 1 the sign of C_Q means little. Q is 2.85783 for ²H, −25.58 for ¹⁷O, 772 for ¹¹⁵In, 107 for ⁷¹Ga and 122 for ⁶⁷Zn, in mb (Pyykkö, Mol. Phys. 116, 1328, 2018), the last good to 8%. The cores are frozen, so their polarisation is left out. The atoms described are any H, any hydroxyl's O, the nearest metal to any H on metal and, where electrons are trapped, the nearby metal or pair of metals whose spheres gain most s electrons in r²SCAN. Beside an H, those must also match the metals that hold the electrons in our DFT code. If that leaves no O or no metal, the most changed one is added, which is that within 4 Å whose 1s level the defect moves most, up or down. In, Ga and Zn count as bonded to O within 2.65, 2.35 and 2.5 Å, and to H within 2.45, 2.2 and 2.25, and H to O within 1.3.", "film's_making": "The film is modelled by 7 cubic, periodic and stoichiometric cells of 180 atoms, with no surface and no hydrogen of their own. A learned potential cooled each from a melt, at 30 K/ps from 1,900 to 700 K, at no pressure. Most compositions were cooled more slowly, but those like this one then tend to crystallise. 5 more of this film's cells were dropped for beginning to crystallise. r²SCAN relaxed the cells to zero pressure, though a cube keeps a shear stress of about 1 GPa, and aged them: it put a vacancy (neutral, and +2) or a proton at each O, or a hydride beside each metal atom, relaxed, undid that and relaxed again, and kept any form that was over 0.04 eV lower with no O–O or metal–metal bond. A wider search can still find lower ones. A sputtered or ALD film isn't made so, and its structure may differ.", "known_errors": "Against PySCF's r²SCAN with all electrons in 11 small molecules, the gradients at In, Ga and Zn were on average 10 to 12% too small with the usual potentials, and 2 to 4% with semicore ones, which free the next s and p shells. With either they were about 4% too small at O, and 3% too large at H. In four cells of amorphous InGaZnO₄, semicore potentials raised In's by 10%, Ga's by 9% and Zn's by 4%. No value here is corrected for that. In five defects' cells with the usual potentials, a cutoff of 600 eV or four k-points moved an element's in r²SCAN by under 1% on average. No larger cell was tried, and no second code has repeated a film.", "lab_check": "Against seven measured couplings of Zn, Ga and O in crystalline oxides and hydroxides, r²SCAN's median miss was 20%, which misses our bar of 15%, LAK's 20% and HSE06's 18%. r²SCAN's were 20 to 26% too small at three Ga, 43% at the one Zn, and up to 17% too large at three O. With semicore potentials, which we tried afterwards, its median miss was 18%. We found none at In or H, or in a film.", "series": "Quadrupole couplings: oxygen vacancies in amorphous In₂O₃", "cell": {"name": "cell 3, site 165", "atoms_with_no_defect": "In72 O108", "side_Å": 13.46, "film's_density_g/cm³": 6.77}, "charge": "0", "metals_about_the_vacant_site_in_the_perfect_film": "In3", "atoms_within_4_Å_of_the_defect_or_described_below,_by_their_numbers_in_this_cell,_xyz_in_Å": "the vacant site: 0.00 0.00 0.00; In 43: 1.02 0.57 1.52; In 71: -1.20 2.06 -0.08; O 158: 1.94 -0.38 -1.76; O 131: -2.07 -1.93 1.23; O 146: -2.77 1.02 0.98; O 159: 0.11 2.71 1.53; O 138: 0.38 2.80 -1.32; In 57: 0.92 -2.12 -2.12; O 103: 2.62 1.65 0.52; O 150: -0.56 0.63 3.14; O 118: -2.31 1.38 -1.94; O 98: 1.90 -3.05 -0.37; In 8: -2.45 -0.47 2.69; O 135: 2.36 -0.77 2.74; O 141: 0.15 -0.86 -3.72; In 70: 3.69 0.45 -0.97; O 89: -0.90 -3.17 -2.01; In 59: -0.71 -3.34 1.88; In 18: -3.86 0.34 -0.77; In 46: 1.71 0.75 -3.49; In 67: -1.63 0.23 -3.60; In 33: 1.56 3.65 0.26", "about_this_form": ["This form is a minimum in r²SCAN, but not in HSE06. Relaxing it in HSE06 in our DFT code led to another structure, with a move of 0.7 Å and a formation energy about 0.1 eV lower. All values here, HSE06's included, are at r²SCAN's structure.", "In r²SCAN this form's highest filled level lies over the conduction edge or within 0.3 eV of it, so in a larger cell the band may take its electrons.", "The film doesn't go back once this defect is undone, so its changes include a lasting rearrangement.", "In 71 gains under 0.2 e of Bader charge in our DFT code's r²SCAN, or a tenth of the two trapped electrons, so it isn't counted as sharing them."], "nuclei": [{"nucleus": "¹⁷O of atom 98", "is": "the most changed O within 4 Å", "neighbours_(and_how_many_O_each_metal_has)": "In at 2.08 Å (5 O), In at 2.09 Å (6 O), In at 2.21 Å (5 O)", "from_the_defect_Å": 3.61, "in_the_perfect_film": "In at 2.08 Å (5 O), In at 2.15 Å (5 O), In at 2.22 Å (5 O)", "moved_from_there_Å": 0.18, "in_the_perfect_film_in_r²SCAN": {"C_Q_MHz": 5.42, "η": 0.47}, "C_Q_MHz": {"r²SCAN": 4.61, "LAK": 4.3, "HSE06": 4.86}, "η": {"r²SCAN": 0.39, "LAK": 0.41, "HSE06": 0.37}}, {"nucleus": "¹¹⁵In of atom 43", "is": "a metal with a share of the trapped electrons", "neighbours": "O at 2.17, 2.25, 2.26 and 2.33 Å; nearest metal In at 3.12 Å", "from_the_defect_Å": 1.92, "in_the_perfect_film": "O at 2.09, 2.11, 2.16, 2.19 and 2.19 Å; nearest metal In at 3.11 Å", "moved_from_there_Å": 0.18, "s_electrons_gained_in_r²SCAN": 0.18, "in_the_perfect_film_in_r²SCAN": {"C_Q_MHz": 137, "η": 0.4}, "C_Q_MHz": {"r²SCAN": 190, "LAK": 170, "HSE06": 192}, "η": {"r²SCAN": 0.73, "LAK": 0.81, "HSE06": 0.76}}, {"nucleus": "¹¹⁵In of atom 71", "is": "a metal that gains s electrons but holds little of the trapped ones", "neighbours": "O at 2.14, 2.15, 2.17, 2.18 and 2.27 Å; nearest metal In at 3.12 Å", "from_the_defect_Å": 2.39, "in_the_perfect_film": "O at 2.19, 2.20, 2.20, 2.21, 2.23 and 2.26 Å; nearest metal In at 3.11 Å", "moved_from_there_Å": 0.22, "s_electrons_gained_in_r²SCAN": 0.05, "in_the_perfect_film_in_r²SCAN": {"C_Q_MHz": -86, "η": 0.63}, "C_Q_MHz": {"r²SCAN": 180, "LAK": 174, "HSE06": 191}, "η": {"r²SCAN": 0.84, "LAK": 0.86, "HSE06": 0.87}}], "other_atoms_within_4_Å": {"columns": "the atom (and its neighbours), its distance from the defect in Å, C_Q in MHz in the perfect film in r²SCAN, the same here in r²SCAN, LAK and HSE06, and η here in r²SCAN", "rows": ["O 158 (In3) 2.65 3.60 3.69 3.23 4.09 0.66", "O 131 (In3) 3.09 -5.02 -4.54 -4.30 -4.76 0.77", "O 146 (In4) 3.11 2.30 2.03 1.93 2.14 0.76", "O 159 (In4) 3.12 -2.36 -2.98 -2.80 -3.03 0.25", "O 138 (In3) 3.12 4.24 4.36 4.02 4.59 0.42", "In 57 (5 O) 3.13 -255 328 322 344 0.85", "O 103 (In4) 3.14 2.19 -2.02 -1.78 2.02 0.88", "O 150 (In4) 3.25 -3.05 -3.18 -3.04 -3.22 0.79", "O 118 (In4) 3.32 -2.06 -2.41 -2.24 -2.58 0.52", "In 8 (6 O) 3.66 -140 -153 -150 -162 0.72", "O 135 (In3) 3.70 -4.52 -4.64 -4.33 -4.89 0.82", "O 141 (In4) 3.82 2.75 2.68 2.59 -2.75 0.97", "In 70 (6 O) 3.84 -131 61 60 64 0.63", "O 89 (In3) 3.86 5.06 3.83 3.58 4.00 0.34", "In 59 (5 O) 3.90 -223 -227 -224 -243 0.51", "In 18 (6 O) 3.95 -313 -322 -319 -340 0.43", "In 46 (5 O) 3.96 299 287 282 302 0.82", "In 67 (5 O) 3.96 -184 144 142 152 0.85", "In 33 (6 O) 3.98 -215 -157 -156 -164 0.74"]}, "run_times": ["r²SCAN ground state, with core levels and field gradients, in VASP, 2 runs (179 to 180 atoms): 461 to 554 s each on 16 vCPUs (AMD EPYC, Intel Xeon).", "LAK ground state, with core levels and field gradients, in VASP (179 atoms): 628 s on 16 vCPUs (Intel Xeon).", "HSE06 ground state, with core levels and field gradients, in VASP (179 atoms): 7,411 s on 16 vCPUs (AMD EPYC)."]}